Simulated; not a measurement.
{"formula": "NaGdPd2F8", "space_group": "I422", "property": "magnetic ground state among collinear orders", "method": {"name": "r²SCAN", "program": "dft", "known_error": "On compounds whose moments are Gd's in our tests, it told rightly whether a magnet has a net moment or is an antiferromagnet in 74 of 88, and gave a net moment to 14 of the 68 antiferromagnets. Its competing phases and elements may have used any of our builds. Put on one zero, their energies agreed within 0.13 meV per atom in nine of ten, but about one magnetic run in fifty ended in another state."}, "notes": ["The moments are spins alone, and a site's is that within a sphere whose radius is about 0.4 of its atom's shortest bond.", "The gap of a halide in r²SCAN is typically 25 to 35% too narrow, by our tests."], "caution": "Some of these results are doubtful; see the notes after them.", "structure": {"cell": {"a": 5.535, "c": 10.557}, "sites": [["Na", "2a", 0, 0, 0], ["Gd", "2b", 0, 0, 0.5], ["Pd", "4d", 0, 0.5, 0.25], ["F", "16k", 0.1691, 0.3162, 0.6145]], "relaxed_in": "r²SCAN", "starting_structure": "a calculated one, made by putting other elements into a structure from the Materials Project or the Crystallography Open Database and relaxing it with the learned potential PET-OMat"}, "values": {"magnetic_order": "ferromagnetic", "kind_of_order_is_decided_in_this_method": false, "net_moment_μB_per_formula_unit": 7.0, "magnetisation_T": 0.5, "site_moments_μB": {"Gd": 6.88}}, "ground_state": {"method": "r²SCAN", "program": "dft", "energy_above_hull_meV_per_atom": 27}, "notes_on_the_results": {"notes": ["The lowest orders that were compared lie within 1 meV per magnetic atom of each other, so in this method the crystal would order only below about 10 K, if at all, unless other pairs of spins couple more strongly.", "The magnetic order is undecided, since the lowest states are too close to rank with confidence. One of them has opposed spins and no net moment, and the values are for another.", "This is the lowest state found from four collinear starts. With the full k-points, and relaxed only where that promised a gain, the best other state, in which the share of Gd–Gd pairs that are opposed is all at 5.53 Å and half at 6.57 Å, lies within 0.1 meV per Gd of it."]}}